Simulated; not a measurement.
{"step": "CH3C(CH2)(CH3)N* → CH3C(CH3)N* + CH2*", "face": "TaSi₂(10-12)", "about": "Part of a network of reactions for the thermal atomic layer deposition of TaSi2 on itself. The slab was cut from the crystal at rev-vdW-DF2's lattice (a = 4.800, c = 6.586 Å), and is 7.6 Å thick, with its lowest 52% of atoms held and Si outermost. In rev-vdW-DF2 it had the lowest surface energy of 24 endings of 6 low-index faces that aren't polar, each in its smallest cell, at chemical potentials midway between those of the film's equilibria with its two neighbouring solids. In rev-vdW-DF2's tests of this slab with Cl, CO and an adatom, a finer k-mesh than the energies' moved an energy of adsorption by up to 0.009 eV (0.6%), a wider cell (where the site was the same) by 0.01 eV (0.7%), and more held layers by 0.06 eV (3.8%), where the percentages are of those energies' mean size.", "method": "Plane-wave PAW DFT in our DFT code. rev-vdW-DF2 made the structures and vibrations, from starts that learned potentials proposed, and r²SCAN+rVV10, optB88-vdW and RPBE are single points on those structures. optB88-vdW is close kin to rev-vdW-DF2, so their agreement shows little, and RPBE has no dispersion, so it binds large fragments too weakly. A star marks what is adsorbed. Each fragment is alone in its cell on a clean face, where a film that grows is crowded and rough. Energies are electronic, with no zero-point energy unless they say so. The slab is Ta27Si60, with its lowest 45 atoms held, in a cell of 1.53 nm² by 25 Å, with a dipole correction. Its k-mesh is 2×2 shifted for structures and 3×3 shifted for energies, which are extrapolated from a Gaussian smearing of 0.2 eV. Each energy had a search for lower electronic states. rev-vdW-DF2's also tested for a magnet, and the other methods have spin only where it found one. Wavenumbers are with the slab held still, so by the reduced mass the stretch of a bond to one of its atoms is too low, by up to about half where that atom is much the lighter. Reactants and products are each at their lowest found, and apart, from runs that aren't among those timed here. Atoms count as bonded within 1.22 times the sum of their covalent radii plus 0.1 Å, and hollows of different stacking aren't told apart.", "search": "The learned potential PET-MAD began 18 scans and 40 guesses with the bonds half made, and refined the lowest, which it also tried at 24 other places. Another learned potential climbed from 32 copies of the lowest tops. A second search began from a low pose of CH3C(CH2)(CH3)N* that DFT had relaxed, and DFT also tried pulling that apart. DFT tried 3 of the lowest paths, and a lower one may exist. Moves between sites and conformers are taken to be faster than the step. One calculator jumped between all these structures, which is the likely cause of any warning on its trajectory's energy.", "known_errors": ["Against 15 barriers of small molecules on Ru, Rh, Ir and NiAl, derived from measurements (three are those of functionals that match molecular beams, one of them RPBE), the mean absolute error was 0.41 eV (46% of the mean size) in rev-vdW-DF2, 0.50 (55%) in r²SCAN+rVV10, 0.35 (39%) in optB88-vdW and 0.16 (18%) in RPBE. On average rev-vdW-DF2 put the 7 from the gas 0.56 eV (77%) too low, the 5 splittings on the surface 0.29 eV (31%) too low and the 3 recombinations 0.28 eV (22%) too high. In rev-vdW-DF2, 29 differences between them of over 0.2 eV (0.87 on average) were 58% off, and 86% had the right sign. So rev-vdW-DF2 missed our pass mark (0.2 eV and 25%, with differences under 50% off and 85% right in sign). RPBE met it. Trends between faces are barely tested. No measured case had a halogen, a precursor or a large ligand, or was on Mo or a silicide.", "A random 162 steps were searched again on PET-MAD alone, about three times as hard and from another seed. In rev-vdW-DF2 its top was over 0.1 eV lower (about 14% of a typical barrier) in 24, and that much higher in 11. Only 10 of the lower ones were converged saddles that lead to the products, and those were at most 0.5 eV lower.", "As a test of the program alone, VASP made r²SCAN+rVV10 single points on the same structures for 1099 steps of smaller fragments without spin. Its barriers differed from our DFT code's by a mean 0.004 eV (0.6% of their mean size), and by at most 0.03."], "outcome": "The top is a saddle that was converged on DFT's forces, with a negative curvature along its mode. DFT relaxations from its two sides gave the structures before and after it. Those could stop at 0.05 eV/Å, so either may be a shelf and no true minimum.", "top_above_the_reactants_eV": {"rev-vdW-DF2": 1.38, "r²SCAN+rVV10": 1.43, "optB88-vdW": 1.4, "RPBE": 1.24, "range": "0.19 eV, 14% of their mean size (0.05 eV without RPBE)"}, "reaction_energy_eV": {"rev-vdW-DF2": 0.4, "r²SCAN+rVV10": 0.41, "optB88-vdW": 0.39, "RPBE": 0.13, "range": "0.28 eV, 84% of their mean size (0.02 eV without RPBE)", "signs": "agree"}, "rates": {"about": "By transition-state theory, at kT/h over the highest in free energy of the top and the two sides, with no tunnelling, diffusion or count of equivalent paths. Where two fragments meet, a constant is per site, and is to be multiplied by both coverages. The adsorbate's atoms vibrate harmonically on a rigid slab, with imaginary modes and those under 50 cm⁻¹ raised to that, which understates the entropy of what is loosely bound.", "°C": [200, 300, 400], "forward": {"rev-vdW-DF2_zero_point_change_to_the_top_eV": -0.11, "rev-vdW-DF2_prefactor_over_the_top_at_300_°C_per_s": "2.4e+13", "log10_rate_constant_per_s": {"rev-vdW-DF2": [-0.3, 2.2, 3.9], "r²SCAN+rVV10": [-0.8, 1.7, 3.5], "optB88-vdW": [-0.5, 2.0, 3.8], "RPBE": [1.3, 3.5, 5.0], "range": [2.1, 1.8, 1.5], "range_without_RPBE": [0.5, 0.5, 0.4]}}, "backward": {"rev-vdW-DF2_zero_point_change_to_the_top_eV": 0.02, "rev-vdW-DF2_prefactor_over_the_top_at_300_°C_per_s": "5.5e+11", "log10_rate_constant_per_s": {"rev-vdW-DF2": [1.1, 3.0, 4.3], "r²SCAN+rVV10": [0.7, 2.6, 3.9], "optB88-vdW": [0.8, 2.7, 4.0], "RPBE": [-0.2, 1.9, 3.3], "range": [1.3, 1.1, 1.0], "range_without_RPBE": [0.4, 0.4, 0.4]}}}, "in_rev-vdW-DF2": {"apart": {"CH3C(CH2)(CH3)N*": "C to 1 Si; N to 2 Si and 1 Ta", "CH2*": "C to 1 Si and 2 Ta; H to 1 Ta", "CH3C(CH3)N*": "N to 1 Si and 1 Ta"}, "along_the_path": {"before": {"eV_against_the_top_on_the_structures_mesh": -0.69, "parting_C1–C4_Å": 1.56, "bonded": "C to 1 Si; N to 1 Si and 1 Ta"}, "top": {"eV_against_the_top_on_the_structures_mesh": 0.0, "parting_C1–C4_Å": 2.19, "bonded": "C to 1 Si and 1 Ta; N to 1 Si and 1 Ta"}, "after": {"eV_against_the_top_on_the_structures_mesh": -0.96, "parting_C1–C4_Å": 3.72, "bonded": "C to 1 Si and 1 Ta; N to 1 Si and 1 Ta"}}, "at_the_top": {"bonds_to_the_slab_Å": {"C1–Si(s)": [1.84], "C1–Ta(s)": [2.59], "N13–Si(s)": [1.76], "N13–Ta(s)": [2.19]}, "own_bonds_Å": {"C4–C5": 1.51, "C4–C9": 1.51, "C4–N13": 1.37}, "bader_charge_e": -1.9, "bader_charges_e": {"C1": -1.0, "C4": 0.49, "C5": 0.02, "C9": 0.02, "N13": -1.6}, "work_function_eV": {"clean": 4.94, "with_it": 4.32}, "d_band_centre_of_the_bonded_atoms_when_clean_eV": 0.62, "largest_move_of_a_slab_atom_Å": 0.18, "wavenumbers_cm-1": "447i 90 122 170 217 223 239 276 305 323 429 498 599 622 646 719 747 834 905 963 1031 1041 1212 1284 1308 1346 1357 1412 1417 1434 1437 2915 2918 2957 2975 2982 3026 3032 3062", "structure_Å": "C1 0.00 0.00 1.33; H2 0.47 -0.55 2.15; H3 0.27 1.07 1.34; C4 -2.03 0.66 1.84; C5 -2.56 -0.53 2.59; H6 -1.94 -0.77 3.46; H7 -2.65 -1.41 1.95; H8 -3.58 -0.27 2.95; C9 -1.68 1.85 2.71; H10 -1.17 2.64 2.14; H11 -1.04 1.55 3.56; H12 -2.61 2.27 3.12; N13 -2.59 0.93 0.62; Ta(s) 1.53 0.38 -0.73; Si(s) -0.73 -0.94 -0.08; Ta(s) -3.05 -0.29 -1.14; Si(s) -2.15 2.28 -0.42"}}, "doubts": ["Some of these results are doubtful; see the notes after them."], "notes_on_the_results": {"doubts": ["CH2* moves an atom of the slab by 0.92 Å, so it doesn't simply lie on the face as that was cut."]}, "run_times": ["a search for a fragment's poses with the learned potential PET-MAD (100 atoms): 552 s on 16 vCPUs (AMD EPYC).", "a search for a step's saddles with the learned potential PET-MAD, 2 runs (100 atoms): 736 to 824 s each on 16 vCPUs (Intel Xeon).", "rev-vdW-DF2 search for a saddle and its ends in our DFT code, with the learned potential PET-MAD choosing the steps, 4 runs (100 atoms): 604 to 3,099 s each on 16 vCPUs (AMD EPYC).", "rev-vdW-DF2 relaxation of a slab in our DFT code (87 atoms): 36 s on 16 vCPUs (AMD EPYC).", "rev-vdW-DF2 single point on a slab in our DFT code, with a search for lower electronic states, 3 runs (87 to 100 atoms): 24 to 1,376 s each on 16 vCPUs (AMD EPYC, Intel Xeon).", "r²SCAN+rVV10 single point on a slab in our DFT code, with a search for lower electronic states, 2 runs (87 to 100 atoms): 135 to 643 s each on 16 vCPUs (AMD EPYC, Intel Xeon).", "optB88-vdW single point on a slab in our DFT code, with a search for lower electronic states, 2 runs (87 to 100 atoms): 43 to 316 s each on 16 vCPUs (AMD EPYC, Intel Xeon).", "RPBE single point on a slab in our DFT code, with a search for lower electronic states, 2 runs (87 to 100 atoms): 48 to 71 s each on 16 vCPUs (AMD EPYC).", "searches for saddles and their ends with a learned potential, and not DFT (100 atoms): 8 s on one shared H100.", "rev-vdW-DF2 force constants of an adsorbate by finite differences in our DFT code, 3 runs (100 atoms): 672 to 783 s each on 16 vCPUs (AMD EPYC, Intel Xeon)."]}